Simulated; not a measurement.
{"formula": "KAl3(SO4)2(OH)6", "space_group": "R-3m", "property": "a first look at the mean thermal expansion and, from orthorhombic up, each axis's", "method": {"name": "quasi-harmonic phonons in a learned potential, starting from the crystal as relaxed in r²SCAN", "program": "the learned potential PET-OMAD", "settings": {"potential": "PET-OMAD"}, "run_in": "PET-OMAD", "by_quantity": ["bulk modulus: PET-OMAD, Reuss's bound at 300 K, on a structure that the potential relaxed and DFT didn't", "Grüneisen parameter: PET-OMAD, quasi-harmonic to first order, on a structure that the potential relaxed and DFT didn't, at 300 K", "heat capacity: PET-OMAD, quasi-harmonic to first order, at constant pressure, on a structure that the potential relaxed and DFT didn't, at 300 K", "linear thermal expansion: PET-OMAD, quasi-harmonic to first order, on a structure that the potential relaxed and DFT didn't, at 300 K; a mean over directions"], "in_general": "The potential, not DFT, relaxes the crystal, whose phonons are calculated with it pulled and pushed. Grüneisen's relation gives the expansion, at the volume of 0 K. A potential's phonons can change erratically with strain. Which axis expands most is often wrong. The potential gives the forces and stresses. Our own scripts relax the crystal and take its compliance and force constants by finite differences, phonopy interpolates those, and the scripts sum over the modes.", "caveats": ["In our test PET-OMAD ranked the axes rightly for only 11 of 22 crystals. It leaves out electrons, spins, defects, melting and other changes of phase, and any anharmonicity beyond the modes' shift with strain.", "This first-order formula was chosen here over the full quasi-harmonic one because it matched measured expansions better, and this crystal may have been among those compared."]}, "caution": "Some of these results are doubtful; see the notes after them.", "structure": {"cell": {"a": 6.993, "c": 17.244}, "sites": [["K", "3a", 0, 0, 0], ["Al", "9d", 0.5, 0, 0.5], ["H", "18h", 0.1372, 0.8628, 0.5537], ["S", "6c", 0, 0, 0.3035], ["O", "6c", 0, 0, 0.388], ["O", "18h", 0.1153, 0.8847, 0.726], ["O", "18h", 0.1261, 0.8739, 0.1403]], "relaxed_in": "r²SCAN", "starting_structure": "a measured one from the Crystallography Open Database"}, "values": {"mean_linear_thermal_expansion_at_300_K_by_a_learned_potential_in_10⁻⁶/K": 21.7, "mean_linear_thermal_expansion_from_300_to_1000_K_by_a_learned_potential_in_10⁻⁶/K": null, "mean_Grüneisen_parameter_at_300_K_by_a_learned_potential": 1.22, "thermal_pressure_coefficient_at_300_K_by_a_learned_potential_in_MPa/K": 3.06, "Reuss_bulk_modulus_at_300_K_by_a_learned_potential_in_GPa": "41.6 (and 53.5 at 0 K without vibrations)", "heat_capacity_at_constant_pressure_at_300_K_by_a_learned_potential_in_J/(K·mol_of_atoms)": 14.7, "thermal_expansion_along_a_at_300_K_by_a_learned_potential_in_10⁻⁶/K": 4.5, "thermal_expansion_along_b_at_300_K_by_a_learned_potential_in_10⁻⁶/K": 4.5, "thermal_expansion_along_c_at_300_K_by_a_learned_potential_in_10⁻⁶/K": 56.2}, "notes_on_the_results": {"notes": ["Thermal expansion, quasi-harmonic to first order, in the learned potential PET-OMAD, which learned PBEsol. The potential itself relaxed the crystal, to 9.31 Å³ per atom, and every value here is for that structure, which DFT didn't relax. The phonons are on a dense mesh, with the crystal pulled and pushed a little. The axes are those of its cell in R-3m, with a = 6.99 and c = 17.15 Å. The values along them are very unsure: the length of our pulls alone can part two equivalent directions by 10 × 10⁻⁶/K, as it did when hcp Zr was treated as orthorhombic. In our test PET-OMAD ranked the axes rightly for only 11 of 22 crystals. It leaves out electrons, spins, defects, melting and other changes of phase, and any anharmonicity beyond the modes' shift with strain.", "At 300 K the mean linear coefficient is 21.7 × 10⁻⁶/K: 4.5 across c and 56.2 along c. The mean coefficient is 11.0 at 100 K, 17.9 at 200 K and 24.0 at 400 K. By 500 K its length along an axis has changed by over 1.7%, beyond which this first-order theory isn't trusted. At face value, and if the crystal stays solid, it gives an average of 25.9 from 300 to 1000 K, which isn't counted as a result. The modes and the stiffness are kept as at 0 K, so a real crystal's coefficient usually rises further when hot.", "At 300 K the coefficient is the mean Grüneisen parameter, 1.22, times the heat capacity, 2.52 J/(K cm³), over three times the bulk modulus, 47.0 GPa by Reuss's bound, all at the volume that zero-point motion gives at 0 K. The first two multiply to the thermal pressure coefficient, by which the pressure rises at fixed volume: 3.06 MPa/K.", "The lowest third of the modes, at 201 cm⁻¹ on average and with 67% of their kinetic energy on O, have a Grüneisen parameter of 1.67, and add 15.9 × 10⁻⁶/K to the mean coefficient. For the middle third (512 cm⁻¹, 64% on O) those are 0.68 and 4.4, and for the highest (1535 cm⁻¹, 56% on H) 0.78 and 1.5.", "If the cell were held, the thermal pressure would grow by 1.99 across c and 3.59 along c, in MPa/K. The compliances that turn that into strain, at the volume of 0 K, are S₁₁ + S₁₂ = 4.97, S₁₃ = −1.50 and S₃₃ = 17.3 per TPa.", "Zero-point motion changes the static crystal's volume by +1.54%, and warming to 300 K by a further +1.19%. That takes the bulk modulus from the static crystal's 53.5 GPa to 41.6. The heat capacity at 300 K is 14.3 J/(K·mol of atoms) at constant volume, and 14.7 at constant pressure."], "on_the_method": {"caveats": ["The phonons are on a dense mesh, with the crystal pulled and pushed a little. The axes are those of its cell in R-3m, with a = 6.99 and c = 17.15 Å. The values along them are very unsure: the length of our pulls alone can part two equivalent directions by 10 × 10⁻⁶/K, as it did when hcp Zr was treated as orthorhombic."]}}, "run_times": {"this_calculation": ["The learned potential PET-OMAD, relaxation (26 atoms): 16 s on 4 vCPUs (AMD EPYC).", "The learned potential PET-OMAD, relaxation, and quasi-harmonic phonons in supercells (26-atom unit cell): 5.7 min on 4 vCPUs (AMD EPYC).", "Together these used 24 vCPU-minutes."]}}